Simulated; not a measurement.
{"series": "A free film of a compound in the phase rutile (P4₂/mnm) with (110) faces, 2 layers of cations thick, at its crystal's own lattice, bare", "what_changes": "the compound", "about": "These values are gathered from the members' own records, and the series may have further members that aren't given here. A pair of members is compared in the methods that have both. The methods disagree on it if two put it in opposite orders, each by more than any stated margin, and it's otherwise too close to tell if one is within that margin. Signs are counted likewise. A percentage is null where the mean size is within the margin. Agreement between methods doesn't show that they're right.", "quantities": [{"quantity": "the mean surface energy of its two faces, in J/m²", "methods_and_checks": ["Single points, in VASP unless another code is named, on r²SCAN+rVV10 structures that the learned potential PET-MAD searched, at 0 K with static nuclei. One-shot HSE06 is HSE06's energy and levels on r²SCAN+rVV10's orbitals, without self-consistency. r²SCAN+rVV10's bare surface energies, as means over Wulff shapes, against 17 measured on oxides, nearly all by calorimetry on powders: 28% off on average (our mark is 25%), and 7 are too large in size; the changes between them are 79% off (mark 50%), and 37 of 49 go the right way. This missed our marks. The measurements disagree too: monoclinic ZrO2 has 3.45 J/m² by its heat of solution (Radha et al., 2009), and 1.93 by that of adsorbing water (Drazin and Castro, 2015). r²SCAN+rVV10's shifts of the outer atoms, against 18 from diffraction on TiO2, Al2O3, MgO and ZnO: 64% off on average (our mark is 40%), and 12 are too large in size; 16 of 18 have the right sign. This missed our marks. A search with twice the effort, from another seed, found a lower form, by over 0.02 J/m², in 0 of 40 bare films that keep their phase. The largest gain was 0.00 J/m², or 0% of their mean surface energy. The records give the forms so found, but a film with no such start may have missed as much."], "members": [{"member": "TiO2", "r²SCAN+rVV10": 0.72, "r²SCAN": 0.503, "PBEsol": 0.432, "LDA": 0.657, "one-shot HSE06": 0.369, "HSE06": 0.38}, {"member": "SnO2", "r²SCAN+rVV10": 1.389, "r²SCAN": 1.183, "PBEsol": 1.023, "LDA": 1.242, "one-shot HSE06": 1.087, "HSE06": 1.073}, {"member": "GeO2", "r²SCAN+rVV10": 1.214, "r²SCAN": 0.958, "PBEsol": 0.811, "LDA": 1.096, "one-shot HSE06": 0.822, "HSE06": 0.817}], "agreement": {"margin": 0.02, "all methods": {"on_each_member's_sign": {"agree": 3, "disagree": 0}, "on_each_pair's_order": {"agree": 3, "disagree": 0}}, "r²SCAN against r²SCAN+rVV10": {"on_each_member's_sign": {"agree": 3, "disagree": 0}, "on_each_pair's_order": {"agree": 3, "disagree": 0}, "mean_difference": -0.226, "mean_absolute_difference_as_percent_of_the_mean_size": 20.4, "mean_absolute_difference_in_changes_between_members_as_percent_of_their_mean_size": 7.5}, "PBEsol against r²SCAN+rVV10": {"on_each_member's_sign": {"agree": 3, "disagree": 0}, "on_each_pair's_order": {"agree": 3, "disagree": 0}, "mean_difference": -0.352, "mean_absolute_difference_as_percent_of_the_mean_size": 31.8, "mean_absolute_difference_in_changes_between_members_as_percent_of_their_mean_size": 17.2}, "LDA against r²SCAN+rVV10": {"on_each_member's_sign": {"agree": 3, "disagree": 0}, "on_each_pair's_order": {"agree": 3, "disagree": 0}, "mean_difference": -0.109, "mean_absolute_difference_as_percent_of_the_mean_size": 9.9, "mean_absolute_difference_in_changes_between_members_as_percent_of_their_mean_size": 12.6}, "one-shot HSE06 against r²SCAN+rVV10": {"on_each_member's_sign": {"agree": 3, "disagree": 0}, "on_each_pair's_order": {"agree": 3, "disagree": 0}, "mean_difference": -0.348, "mean_absolute_difference_as_percent_of_the_mean_size": 31.4, "mean_absolute_difference_in_changes_between_members_as_percent_of_their_mean_size": 13.5}, "HSE06 against r²SCAN+rVV10": {"on_each_member's_sign": {"agree": 3, "disagree": 0}, "on_each_pair's_order": {"agree": 3, "disagree": 0}, "mean_difference": -0.351, "mean_absolute_difference_as_percent_of_the_mean_size": 31.7, "mean_absolute_difference_in_changes_between_members_as_percent_of_their_mean_size": 12.1}}}, {"quantity": "the film's energy over the compound's usual crystal, in meV per cation", "methods_and_checks": ["Single points, in VASP unless another code is named, on r²SCAN+rVV10 structures that the learned potential PET-MAD searched, at 0 K with static nuclei. One-shot HSE06 is HSE06's energy and levels on r²SCAN+rVV10's orbitals, without self-consistency. r²SCAN+rVV10's bare surface energies, as means over Wulff shapes, against 17 measured on oxides, nearly all by calorimetry on powders: 28% off on average (our mark is 25%), and 7 are too large in size; the changes between them are 79% off (mark 50%), and 37 of 49 go the right way. This missed our marks. The measurements disagree too: monoclinic ZrO2 has 3.45 J/m² by its heat of solution (Radha et al., 2009), and 1.93 by that of adsorbing water (Drazin and Castro, 2015). r²SCAN+rVV10's shifts of the outer atoms, against 18 from diffraction on TiO2, Al2O3, MgO and ZnO: 64% off on average (our mark is 40%), and 12 are too large in size; 16 of 18 have the right sign. This missed our marks. A search with twice the effort, from another seed, found a lower form, by over 0.02 J/m², in 0 of 40 bare films that keep their phase. The largest gain was 0.00 J/m², or 0% of their mean surface energy. The records give the forms so found, but a film with no such start may have missed as much."], "members": [{"member": "TiO2", "r²SCAN+rVV10": 429.6, "r²SCAN": 300.0, "PBEsol": 257.9, "LDA": 392.2, "one-shot HSE06": 220.1, "HSE06": 226.6}, {"member": "SnO2", "r²SCAN+rVV10": 931.5, "r²SCAN": 793.5, "PBEsol": 685.8, "LDA": 833.0, "one-shot HSE06": 728.9, "HSE06": 719.4}, {"member": "GeO2", "r²SCAN+rVV10": 678.1, "r²SCAN": 535.6, "PBEsol": 453.1, "LDA": 612.4, "one-shot HSE06": 459.4, "HSE06": 456.7}], "agreement": {"margin": 3.0, "all methods": {"on_each_member's_sign": {"agree": 3, "disagree": 0}, "on_each_pair's_order": {"agree": 3, "disagree": 0}}, "r²SCAN against r²SCAN+rVV10": {"on_each_member's_sign": {"agree": 3, "disagree": 0}, "on_each_pair's_order": {"agree": 3, "disagree": 0}, "mean_difference": -137.0, "mean_absolute_difference_as_percent_of_the_mean_size": 20.1, "mean_absolute_difference_in_changes_between_members_as_percent_of_their_mean_size": 2.6}, "PBEsol against r²SCAN+rVV10": {"on_each_member's_sign": {"agree": 3, "disagree": 0}, "on_each_pair's_order": {"agree": 3, "disagree": 0}, "mean_difference": -214.0, "mean_absolute_difference_as_percent_of_the_mean_size": 31.5, "mean_absolute_difference_in_changes_between_members_as_percent_of_their_mean_size": 14.7}, "LDA against r²SCAN+rVV10": {"on_each_member's_sign": {"agree": 3, "disagree": 0}, "on_each_pair's_order": {"agree": 3, "disagree": 0}, "mean_difference": -67.2, "mean_absolute_difference_as_percent_of_the_mean_size": 9.9, "mean_absolute_difference_in_changes_between_members_as_percent_of_their_mean_size": 12.2}, "one-shot HSE06 against r²SCAN+rVV10": {"on_each_member's_sign": {"agree": 3, "disagree": 0}, "on_each_pair's_order": {"agree": 3, "disagree": 0}, "mean_difference": -210.0, "mean_absolute_difference_as_percent_of_the_mean_size": 30.9, "mean_absolute_difference_in_changes_between_members_as_percent_of_their_mean_size": 3.2}, "HSE06 against r²SCAN+rVV10": {"on_each_member's_sign": {"agree": 3, "disagree": 0}, "on_each_pair's_order": {"agree": 3, "disagree": 0}, "mean_difference": -212.0, "mean_absolute_difference_as_percent_of_the_mean_size": 31.2, "mean_absolute_difference_in_changes_between_members_as_percent_of_their_mean_size": 3.7}}}, {"quantity": "the film's gap, in eV", "methods_and_checks": ["Single points, in VASP unless another code is named, on r²SCAN+rVV10 structures that the learned potential PET-MAD searched, at 0 K with static nuclei. One-shot HSE06 is HSE06's energy and levels on r²SCAN+rVV10's orbitals, without self-consistency. The crystals' ionisation energies in HSE06, one-shot or self-consistent, against 9 from photoemission on oxides and GaN: 7% off on average (our mark is 10%), and 3 are too large in size; the changes between them are 71% off (mark 50%), and 24 of 27 go the right way. This missed our marks. A search with twice the effort, from another seed, found a lower form, by over 0.02 J/m², in 0 of 40 bare films that keep their phase. The largest gain was 0.00 J/m², or 0% of their mean surface energy. The records give the forms so found, but a film with no such start may have missed as much. One-shot gaps are wider than self-consistent ones by 10% in TiO2, 32% in CeO2, and within 5% of them in our other compounds that had both."], "members": [{"member": "TiO2", "r²SCAN+rVV10": 2.81, "one-shot HSE06": 4.42, "HSE06": 4.03}, {"member": "SnO2", "r²SCAN+rVV10": 1.72, "one-shot HSE06": 2.74, "HSE06": 2.73}, {"member": "GeO2", "r²SCAN+rVV10": 2.53, "one-shot HSE06": 3.71, "HSE06": 3.72}], "agreement": {"margin": 0.05, "all methods": {"on_each_member's_sign": {"agree": 3, "disagree": 0}, "on_each_pair's_order": {"agree": 3, "disagree": 0}}, "one-shot HSE06 against r²SCAN+rVV10": {"on_each_member's_sign": {"agree": 3, "disagree": 0}, "on_each_pair's_order": {"agree": 3, "disagree": 0}, "mean_difference": 1.27, "mean_absolute_difference_as_percent_of_the_mean_size": 54.0, "mean_absolute_difference_in_changes_between_members_as_percent_of_their_mean_size": 54.1}, "HSE06 against r²SCAN+rVV10": {"on_each_member's_sign": {"agree": 3, "disagree": 0}, "on_each_pair's_order": {"agree": 3, "disagree": 0}, "mean_difference": 1.14, "mean_absolute_difference_as_percent_of_the_mean_size": 48.4, "mean_absolute_difference_in_changes_between_members_as_percent_of_their_mean_size": 19.3}}}, {"quantity": "the crystal's ionisation energy through the film's faces, as their mean, in eV", "methods_and_checks": ["Single points, in VASP unless another code is named, on r²SCAN+rVV10 structures that the learned potential PET-MAD searched, at 0 K with static nuclei. One-shot HSE06 is HSE06's energy and levels on r²SCAN+rVV10's orbitals, without self-consistency. The crystals' ionisation energies in HSE06, one-shot or self-consistent, against 9 from photoemission on oxides and GaN: 7% off on average (our mark is 10%), and 3 are too large in size; the changes between them are 71% off (mark 50%), and 24 of 27 go the right way. This missed our marks. A search with twice the effort, from another seed, found a lower form, by over 0.02 J/m², in 0 of 40 bare films that keep their phase. The largest gain was 0.00 J/m², or 0% of their mean surface energy. The records give the forms so found, but a film with no such start may have missed as much. One-shot gaps are wider than self-consistent ones by 10% in TiO2, 32% in CeO2, and within 5% of them in our other compounds that had both."], "members": [{"member": "TiO2", "r²SCAN+rVV10": 7.13, "one-shot HSE06": 7.81, "HSE06": 7.82}, {"member": "SnO2", "r²SCAN+rVV10": 8.34, "one-shot HSE06": 9.2, "HSE06": 9.22}, {"member": "GeO2", "r²SCAN+rVV10": 8.27, "one-shot HSE06": 9.14, "HSE06": 9.19}], "agreement": {"margin": 0.05, "all methods": {"on_each_member's_sign": {"agree": 3, "disagree": 0}, "on_each_pair's_order": {"agree": 2, "disagree": 0, "too_close_to_tell": 1}}, "one-shot HSE06 against r²SCAN+rVV10": {"on_each_member's_sign": {"agree": 3, "disagree": 0}, "on_each_pair's_order": {"agree": 3, "disagree": 0}, "mean_difference": 0.803, "mean_absolute_difference_as_percent_of_the_mean_size": 10.2, "mean_absolute_difference_in_changes_between_members_as_percent_of_their_mean_size": 15.7}, "HSE06 against r²SCAN+rVV10": {"on_each_member's_sign": {"agree": 3, "disagree": 0}, "on_each_pair's_order": {"agree": 2, "disagree": 0, "too_close_to_tell": 1}, "mean_difference": 0.83, "mean_absolute_difference_as_percent_of_the_mean_size": 10.5, "mean_absolute_difference_in_changes_between_members_as_percent_of_their_mean_size": 19.0}}}, {"quantity": "the mean surface stress, in N/m", "methods_and_checks": ["Single points, in VASP unless another code is named, on r²SCAN+rVV10 structures that the learned potential PET-MAD searched, at 0 K with static nuclei. One-shot HSE06 is HSE06's energy and levels on r²SCAN+rVV10's orbitals, without self-consistency. It hasn't been checked against measurements. A search with twice the effort, from another seed, found a lower form, by over 0.02 J/m², in 0 of 40 bare films that keep their phase. The largest gain was 0.00 J/m², or 0% of their mean surface energy. The records give the forms so found, but a film with no such start may have missed as much."], "members": [{"member": "TiO2", "r²SCAN+rVV10": 1.69}, {"member": "SnO2", "r²SCAN+rVV10": 1.82}, {"member": "GeO2", "r²SCAN+rVV10": 2.25}]}]}